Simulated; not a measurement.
{"material": "amorphous SiO₂/largely crystalline HfO₂ with an oxide layer of 75% Eu and 25% La", "family": "dipole layers between amorphous silica and largely crystalline hafnia", "design": {"dopant": "Eu", "codopant": "La", "share": 25}, "added_cations_1e14_per_cm2": {"Eu": 5.44, "La": 1.81}, "method": "Learned potentials made this structure. NEP89 quenched the two films, and PET-MAD relaxed them, and then, with every mass set to 25 u, melted the middle of the stack at 5000 K, held it at 3200 K for 4.5 ps, cooled it to 1400 K in 9 ps and then to 100 K, and relaxed it. r²SCAN in VASP at 420 eV (PAW, Γ point, dipole correction) then relaxed it for up to 12 steps, towards 0.12 eV/Å. Atoms tagged 0 stayed where the potentials put them, and those tagged 2 moved as one body. A threshold shift is the vacuum step of a blank, which is the same stack with a layer of HfO₂, less this stack's. The learned potential is poor for open 4f shells, so it melted Y in place of Eu, and only the DFT relaxation tells the two apart. There Eu is trivalent, with its 4f electrons held in the core, so their levels are left out of the gap. Our DFT code has no PAW file of Eu, Gd or Yb with 4f in the core, so VASP calculated these cells. The undoped ones are our DFT code's.", "check_against_measurements": "This method missed its check: for six elements, differences between mean shifts were 0.32 V off, where 0.25 was allowed and predicting no change gives 0.44. That supports a large change's direction, and not its size. The other quantities are unchecked. No measured shift was compared for Eu.", "limits": "There is no silicon channel, gate metal or fixed charge, and the layer was put at the interface by hand. The potentials have no explicit long-range electrostatics. PET-MAD's energies favour large dipoles more than r²SCAN's do, so it probably exaggerates differences between layers. The slab's free faces can set its gap. The melt's height is fixed by an assumed volume for each oxide, which the added thickness mostly repeats.", "note": "This is one small glass. Its step scatters from glass to glass by 0.6 to 1.2 V, depending on the layer, so only the mean of many is a prediction. A state's shares are of its weight inside VASP's PAW spheres, and another division would give other shares.", "zero_of_the_shifts": "The blank only adds HfO₂ to HfO₂, which should shift nothing, yet its vacuum step lies 0.26 ± 0.05 V from that of the stack with no layer, for an unknown cause. So the zero of these shifts is unsure by about that much, and those from the blank were mostly more negative than the measured ones.", "threshold_shift_of_all_cells_V": {"mean": -0.453, "standard_error": 0.068, "cells": 128, "mean_from_the_stack_with_no_layer": -0.188}, "r2SCAN": {"vacuum_step_hafnia_less_silica_eV": -0.438, "slab_gap_eV": 4.38, "highest_filled_state_shares": {"O": 0.94, "Si": 0.0, "Hf": 0.05, "Eu": 0.01, "La": 0.0}, "lowest_empty_state_shares": {"O": 0.16, "Si": 0.01, "Hf": 0.52, "Eu": 0.23, "La": 0.06}, "threshold_shift_V": -0.979, "largest_force_left_eV_per_angstrom": 0.386, "dopants": {"Eu": {"effective_coordination_number": 5.49, "oxygen_bond_angstrom": 2.299, "share_of_its_oxygens_on_Si": 0.52, "share_of_its_oxygens_on_Hf": 0.63}, "La": {"effective_coordination_number": 5.57, "oxygen_bond_angstrom": 2.459, "share_of_its_oxygens_on_Si": 0.46, "share_of_its_oxygens_on_Hf": 0.62}}, "Si_O_Si_bridges": 41, "oxygens_on_one_Si": 15, "O_O_bonds": 0}, "structure_from_the_learned_potentials": {"cell_angstrom": [10.5, 10.5, 30.0], "elements": "O O O O O O Si O O O O O Si Si O O Si O O Si O O Si Si O O O Si O Si Si O O O O O Si O O O Si O O Si Si Si O Si Si Si Si Si O O Si Si O O O O O Si O O Si O O O O O O O Hf O Hf Hf O Hf Hf Hf O Hf O O O O O O O Hf Hf O Hf Hf O O O O Hf O O O Hf O O O O Hf O O O O O Hf O O O Hf Hf Hf O Hf O O O Hf Hf O O O O O O O O O O Hf Hf O O O Hf O Eu Eu O O Eu O O Eu O La O O La O Eu Eu O O O O", "tags": "11011101000011110100001111110101011001101010001011111001111110011000000121112121222212212121211121221121211211122111211112222122112212222121112211111111111111111111", "positions_angstrom": [[4.995, 1.703, 13.3], [1.531, 0.566, 12.514], [5.738, 10.232, 6.555], [3.376, 9.628, 13.466], [1.821, 5.657, 11.648], [4.626, 1.678, 10.669], [6.43, 6.566, 7.784], [0.058, 2.05, 14.514], [1.25, 0.537, 7.668], [0.655, 1.933, 5.548], [3.642, 8.702, 6.994], [6.142, 5.999, 9.305], [2.882, 7.189, 15.037], [5.095, 6.785, 10.297], [10.07, 1.355, 9.369], [8.188, 8.658, 12.414], [0.728, 7.141, 8.184], [2.201, 1.826, 9.769], [9.621, 7.134, 5.638], [8.644, 1.46, 8.523], [10.139, 5.967, 7.942], [3.02, 0.403, 5.875], [3.198, 5.261, 12.455], [8.546, 9.048, 13.969], [8.788, 7.83, 14.939], [8.667, 2.015, 12.342], [9.941, 6.646, 11.631], [1.917, 4.52, 15.413], [0.461, 9.756, 5.443], [6.937, 7.654, 12.29], [0.999, 1.764, 8.705], [4.416, 5.944, 11.477], [2.16, 6.698, 7.532], [1.019, 7.366, 9.732], [6.397, 3.271, 11.685], [4.944, 6.432, 7.069], [1.363, 0.512, 6.052], [7.792, 2.301, 9.651], [6.038, 7.929, 10.979], [7.773, 0.113, 8.297], [3.524, 0.823, 9.877], [8.379, 9.39, 6.126], [3.458, 6.372, 13.69], [7.14, 9.61, 7.183], [4.124, 10.233, 6.933], [3.674, 7.267, 7.704], [2.522, 5.922, 16.031], [10.28, 2.947, 6.533], [0.972, 7.035, 11.297], [8.979, 5.458, 12.198], [2.436, 9.764, 12.134], [7.91, 2.889, 11.179], [5.005, 5.598, 17.054], [0.056, 8.493, 7.589], [9.87, 8.713, 6.136], [4.931, 2.631, 11.929], [9.772, 10.098, 14.006], [1.568, 8.357, 12.026], [7.475, 6.1, 12.404], [9.628, 4.746, 13.451], [5.021, 1.178, 15.916], [9.252, 5.818, 6.586], [8.962, 2.128, 7.071], [8.825, 4.26, 11.052], [5.413, 2.308, 14.771], [9.746, 4.379, 5.942], [3.961, 7.389, 9.299], [6.796, 8.162, 7.847], [7.65, 5.815, 6.991], [4.055, 0.388, 8.426], [0.745, 3.134, 7.848], [3.175, 9.99, 10.707], [5.185, 6.671, 23.027], [4.543, 3.724, 18.964], [3.262, 4.86, 18.059], [5.107, 0.181, 17.907], [5.184, 2.787, 24.5], [6.852, 8.054, 20.376], [3.434, 4.083, 24.13], [8.628, 1.335, 14.487], [1.685, 2.788, 24.503], [6.936, 9.334, 24.128], [10.435, 0.304, 22.742], [6.934, 2.834, 22.546], [8.445, 9.263, 20.037], [5.187, 8.04, 24.498], [5.184, 10.48, 24.552], [8.889, 1.271, 16.506], [3.432, 2.833, 22.546], [3.435, 2.587, 20.288], [3.435, 9.334, 24.128], [3.487, 9.488, 17.482], [6.932, 4.084, 24.13], [8.582, 5.463, 19.241], [3.456, 6.836, 18.692], [1.997, 3.901, 19.542], [3.435, 0.306, 22.739], [3.52, 1.274, 18.756], [8.682, 6.67, 23.028], [10.438, 8.084, 22.542], [0.155, 1.708, 18.753], [8.788, 1.703, 20.733], [10.435, 9.331, 24.129], [2.454, 3.546, 16.619], [3.436, 5.556, 22.741], [9.864, 6.86, 18.473], [8.906, 4.315, 17.59], [1.684, 6.67, 23.026], [7.04, 4.152, 19.58], [9.8, 4.516, 20.366], [7.359, 5.448, 15.757], [8.685, 8.039, 24.499], [8.684, 10.48, 24.557], [6.939, 2.436, 20.411], [4.335, 7.686, 15.625], [1.757, 1.646, 20.962], [10.435, 2.831, 22.548], [0.202, 2.835, 20.402], [10.273, 8.011, 20.077], [1.961, 10.464, 18.38], [6.046, 9.241, 16.815], [5.186, 1.42, 23.028], [3.436, 8.083, 22.544], [1.684, 5.229, 24.554], [5.184, 5.23, 24.555], [5.128, 7.582, 17.675], [1.684, 1.42, 23.03], [8.686, 2.789, 24.503], [2.481, 9.56, 20.119], [8.59, 6.857, 20.863], [8.681, 5.229, 24.556], [6.933, 5.556, 22.741], [1.534, 7.042, 20.824], [6.938, 8.084, 22.543], [1.684, 8.038, 24.497], [6.937, 0.308, 22.74], [1.685, 10.479, 24.556], [3.325, 7.898, 20.453], [10.434, 4.084, 24.132], [5.174, 1.681, 20.947], [5.166, 6.999, 20.986], [0.355, 4.587, 15.753], [8.686, 1.421, 23.031], [10.432, 5.556, 22.742], [5.246, 9.591, 14.695], [5.651, 5.876, 14.685], [6.863, 6.929, 18.679], [7.026, 2.486, 14.876], [9.354, 6.094, 16.05], [7.371, 10.169, 14.362], [6.749, 1.329, 18.666], [8.921, 0.344, 18.591], [6.025, 7.82, 13.607], [0.536, 2.927, 12.527], [1.635, 8.136, 15.018], [2.164, 4.274, 13.838], [6.63, 3.762, 17.156], [5.331, 9.071, 19.348], [1.324, 10.286, 14.68], [0.169, 2.591, 16.736], [0.194, 9.456, 18.739], [4.904, 3.803, 15.0], [3.734, 3.712, 12.101], [1.391, 0.697, 16.583]]}, "structure_after_r2SCAN": {"cell_angstrom": [10.5, 10.5, 30.0], "elements": "O O O O O O Si O O O O O Si Si O O Si O O Si O O Si Si O O O Si O Si Si O O O O O Si O O O Si O O Si Si Si O Si Si Si Si Si O O Si Si O O O O O Si O O Si O O O O O O O Hf O Hf Hf O Hf Hf Hf O Hf O O O O O O O Hf Hf O Hf Hf O O O O Hf O O O Hf O O O O Hf O O O O O Hf O O O Hf Hf Hf O Hf O O O Hf Hf O O O O O O O O O O Hf Hf O O O Hf O Eu Eu O O Eu O O Eu O La O O La O Eu Eu O O O O", "tags": "11011101000011110100001111110101011001101010001011111001111110011000000121112121222212212121211121221121211211122111211112222122112212222121112211111111111111111111", "positions_angstrom": [[4.887, 1.867, 13.293], [1.517, 0.71, 12.425], [5.738, 10.232, 6.555], [3.282, 9.717, 13.436], [1.835, 5.803, 11.623], [4.606, 1.677, 10.673], [6.43, 6.566, 7.784], [0.081, 2.274, 14.416], [1.25, 0.537, 7.668], [0.655, 1.933, 5.548], [3.642, 8.702, 6.994], [6.142, 5.999, 9.305], [2.952, 7.371, 15.009], [5.124, 6.831, 10.292], [10.068, 1.358, 9.367], [8.22, 8.876, 12.291], [0.728, 7.141, 8.184], [2.209, 1.851, 9.748], [9.621, 7.134, 5.638], [8.644, 1.46, 8.523], [10.139, 5.967, 7.942], [3.02, 0.403, 5.875], [3.201, 5.389, 12.453], [8.501, 9.335, 13.848], [8.696, 8.153, 14.88], [8.677, 2.204, 12.232], [9.896, 6.759, 11.534], [2.056, 4.714, 15.342], [0.461, 9.756, 5.443], [6.966, 7.868, 12.195], [0.999, 1.764, 8.705], [4.505, 6.038, 11.542], [2.16, 6.698, 7.532], [1.04, 7.438, 9.708], [6.328, 3.349, 11.607], [4.944, 6.432, 7.069], [1.363, 0.512, 6.052], [7.78, 2.352, 9.594], [6.098, 8.021, 10.847], [7.773, 0.113, 8.297], [3.516, 0.831, 9.867], [8.379, 9.39, 6.126], [3.427, 6.605, 13.617], [7.14, 9.61, 7.183], [4.124, 10.233, 6.933], [3.674, 7.267, 7.704], [2.746, 6.054, 15.998], [10.28, 2.947, 6.533], [0.94, 7.143, 11.275], [8.933, 5.57, 12.084], [2.36, 9.86, 12.094], [7.849, 3.029, 11.085], [5.21, 5.769, 16.977], [0.056, 8.493, 7.589], [9.87, 8.713, 6.136], [4.856, 2.728, 11.868], [9.74, 10.369, 13.919], [1.431, 8.495, 12.025], [7.482, 6.302, 12.438], [9.657, 4.782, 13.248], [5.113, 1.494, 15.922], [9.252, 5.818, 6.586], [8.962, 2.128, 7.071], [8.639, 4.46, 10.889], [5.401, 2.565, 14.699], [9.746, 4.379, 5.942], [3.961, 7.389, 9.299], [6.796, 8.162, 7.847], [7.65, 5.815, 6.991], [4.055, 0.388, 8.426], [0.745, 3.134, 7.848], [3.131, 9.994, 10.673], [5.267, 6.872, 22.917], [4.709, 3.872, 18.866], [3.438, 5.014, 17.946], [5.158, 0.377, 17.852], [5.266, 2.988, 24.39], [6.94, 8.248, 20.287], [3.516, 4.284, 24.02], [8.631, 1.624, 14.344], [1.767, 2.989, 24.393], [7.018, 9.535, 24.018], [10.517, 0.505, 22.632], [7.016, 3.034, 22.436], [8.528, 9.445, 19.988], [5.269, 8.24, 24.388], [5.266, 10.681, 24.442], [8.793, 1.65, 16.375], [3.514, 3.034, 22.436], [3.525, 2.803, 20.185], [3.517, 9.535, 24.018], [3.526, 9.807, 17.287], [7.014, 4.284, 24.02], [8.716, 5.667, 19.184], [3.618, 6.988, 18.586], [2.155, 4.106, 19.376], [3.517, 0.506, 22.629], [3.585, 1.47, 18.694], [8.764, 6.871, 22.918], [10.52, 8.285, 22.432], [0.181, 1.907, 18.686], [8.858, 1.939, 20.66], [10.517, 9.532, 24.019], [2.533, 3.696, 16.525], [3.518, 5.757, 22.631], [9.938, 7.118, 18.405], [9.058, 4.582, 17.502], [1.766, 6.87, 22.916], [7.218, 4.331, 19.475], [10.045, 4.768, 20.204], [7.539, 5.623, 15.629], [8.767, 8.24, 24.389], [8.766, 10.681, 24.447], [7.002, 2.634, 20.312], [4.408, 7.885, 15.571], [1.837, 1.862, 20.848], [10.517, 3.032, 22.438], [0.252, 3.008, 20.328], [10.362, 8.227, 20.021], [2.027, 10.691, 18.305], [6.131, 9.466, 16.754], [5.268, 1.621, 22.918], [3.518, 8.284, 22.434], [1.766, 5.43, 24.444], [5.266, 5.43, 24.445], [5.29, 7.735, 17.583], [1.766, 1.621, 22.92], [8.768, 2.99, 24.393], [2.626, 9.714, 19.975], [8.676, 7.039, 20.783], [8.763, 5.43, 24.446], [7.015, 5.757, 22.631], [1.625, 7.241, 20.734], [7.02, 8.285, 22.433], [1.766, 8.239, 24.387], [7.019, 0.509, 22.63], [1.767, 10.68, 24.446], [3.423, 8.046, 20.338], [10.516, 4.284, 24.022], [5.246, 1.889, 20.864], [5.266, 7.176, 20.885], [0.489, 4.91, 15.598], [8.768, 1.622, 22.921], [10.514, 5.757, 22.632], [5.204, 9.862, 14.645], [5.801, 6.094, 14.532], [7.01, 7.137, 18.592], [7.012, 2.769, 14.654], [9.505, 6.471, 16.046], [7.34, 10.484, 14.175], [6.803, 1.522, 18.603], [8.964, 0.502, 18.433], [6.025, 8.127, 13.471], [0.612, 3.06, 12.419], [1.599, 8.194, 15.109], [2.289, 4.452, 13.761], [6.831, 3.915, 17.034], [5.404, 9.228, 19.241], [1.312, 10.392, 14.673], [0.18, 2.9, 16.663], [0.293, 9.654, 18.71], [4.871, 4.061, 14.858], [3.656, 3.816, 11.941], [1.291, 0.875, 16.561]]}, "run_times": ["melt and quench of 2 cells with the learned potential PET-MAD, 64 runs (164 atoms): 1,841 to 7,386 s each on 4 vCPUs (AMD EPYC, Intel Xeon).", "r²SCAN relaxation in VASP, 128 runs (164 atoms): 1,684 to 7,032 s each on 16 vCPUs (AMD EPYC, Intel Xeon).", "HSE06 single point in VASP, 4 runs (164 atoms): 1,469 to 5,395 s each on 16 vCPUs (AMD EPYC, Intel Xeon)."]}